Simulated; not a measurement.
{"formula": "Ta3N5", "space_group": "Cmcm", "property": "core-level binding energy in X-ray photoemission", "of": {"line": "N 1s"}, "method": {"name": "HSE06 without the valence electrons' spin–orbit coupling, with a core electron taken out of one atom in a supercell of 80 atoms, and the valence electrons relaxed (ΔSCF)", "program": "dft", "known_error": "In our tests without moments, this calculation in HSE06 missed 25 measured lines of B to Ti by 0.45 eV on average, mostly on the low side."}, "notes": ["The hole leaves the supercell charged. The DFT code adds 0.22 eV for its periodic images, with the electrons' permittivity of 9.1 to 9.6 that it gives in r²SCAN.", "Counted from the valence band's top, an energy tells as much of that top as of the atom's charge, and a spectrum that is counted from the Fermi level would lie higher.", "The sites of N are numbered as the structure lists them, and a value without a site is the mean over its atoms.", "The energies are the calculation's own, with no measured line to set their scale. In the supercell, the DFT code's search for a lower state of the electrons was off. Satellites, vibrations and surfaces are left out.", "The remaining notes are on the crystal's structure and ground state.", "The gap in r²SCAN is typically 20 to 30% too narrow, by our tests."], "values": {"binding_energy_from_the_valence_band_top_eV": 394.31, "binding_energy_from_the_valence_band_top_by_site_eV": {"N1": 394.49, "N2": 394.19, "N3": 394.34}, "counted_from": "the valence band's top"}, "structure": {"cell": {"a": 3.873, "b": 10.26, "c": 10.296}, "sites": [["Ta", "4c", 0, 0.1968, 0.25], ["Ta", "8f", 0, 0.1334, 0.56], ["N", "4c", 0, 0.7631, 0.25], ["N", "8f", 0, 0.047, 0.1188], ["N", "8f", 0, 0.3079, 0.0741]], "relaxed_in": "r²SCAN", "starting_structure": "a measured one from the Crystallography Open Database"}, "ground_state": {"method": "r²SCAN", "program": "dft", "energy_above_hull_meV_per_atom": 0, "magnetic_order": "none"}, "notes_on_the_results": {"notes": ["The same calculation in plain r²SCAN gives a mean of 395.17 eV. Part of that difference is the core's own, and alike in all of the element's crystals.", "The energies include +0.07 eV, by which a finer search of the k-points moves their zero in the ground state's own functional."]}, "run_times": {"this_property": ["HSE06 single point (16 atoms, 40 k-points): 17 s on 16 vCPUs (AMD EPYC).", "r²SCAN DFPT permittivity and Born charges with their ground state (16 atoms, 80 k-points, further k-points of its own for the field's response): 31 s on 16 vCPUs (AMD EPYC).", "pydefect, image-charge correction: 2 s on 4 vCPUs (AMD EPYC).", "HSE06 ΔSCF core-level binding energy from a ground state and a spin-polarised core-hole run, 3 runs (80 atoms, 8 k-points): 28 to 37 min each on 32 vCPUs (AMD EPYC), summing to 1.7 h.", "r²SCAN single point (16 atoms, 40 k-points): 7 s on 4 vCPUs (AMD EPYC).", "r²SCAN ΔSCF core-level binding energy from a ground state and a spin-polarised core-hole run, 3 runs (80 atoms, 8 k-points): 75 to 93 s each on 16 vCPUs (AMD EPYC), summing to 4.1 min.", "Together these used 55 vCPU-hours."]}}